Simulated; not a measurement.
{"formula": "Ca6NbO8", "space_group": "Fm-3m", "property": "electronic permittivity and Born charges", "method": {"name": "HSE06 perturbation theory, with the ions held, on the structure from r²SCAN, in its magnetic order and averaged over that order's domains", "program": "dft", "known_error": "In our tests of HSE06 on 15 magnetic insulators, beside four in which it gave no value or didn't finish, the electronic permittivity was typically 6% from the measured one, and no crystal's mean error was much over 10%, except in two compounds of Eu, whose values were 20 and 51% too high, but no tested crystal had a moment on a 4d or 5d metal."}, "notes": ["The indices and the reflectance, at normal incidence, hold well below the gap and above the vibrations, and the polarisability is by Clausius and Mossotti's relation.", "Tensors have x along a and y in the plane of a and b, and a Born tensor is that of the atom at its site's listed position, with a row for each direction of the field. An element's sites are numbered in the structure's order.", "The structure's stability wasn't tested in HSE06.", "The remaining notes are on the crystal's structure and ground state.", "r²SCAN can choose the wrong magnetic order, or give one to a crystal that really has none."], "caution": "Some of these results are doubtful; see the notes after them.", "structure": {"cell": {"a": 9.494}, "sites": [["Ca", "24d", 0, 0.25, 0.25], ["Nb", "4a", 0, 0, 0], ["O", "8c", 0.25, 0.25, 0.25], ["O", "24e", 0.2199, 0, 0]], "relaxed_in": "r²SCAN", "starting_structure": "a calculated one from the Alexandria database"}, "values": {"electronic_permittivity": 3.41, "refractive_index": 1.85, "principal_refractive_indices": [1.846, 1.846, 1.846], "birefringence": 0.0, "reflectance_below_the_gap": 0.088, "electronic_polarisability_Å3_per_formula_unit": 22.7, "electronic_permittivity_tensor": [[3.41, 0, 0], [0, 3.41, 0], [0, 0, 3.41]], "born_charges_e": [{"site": "Ca", "mean": 2.33, "tensor": [[2.34, 0, 0], [0, 2.33, 0.77], [0, 0.77, 2.33]]}, {"site": "Nb", "mean": 3.98}, {"site": "O1", "mean": -2.25}, {"site": "O2", "mean": -2.25, "tensor": [[-2.78, 0, 0], [0, -1.98, 0], [0, 0, -1.98]]}]}, "ground_state": {"method": "r²SCAN", "program": "dft", "energy_above_hull_meV_per_atom": 53, "magnetic_order": "antiferromagnetic"}, "notes_on_the_results": {"notes": ["Where the gap without exact exchange is narrow or closed, as it is here, HSE06's electronic permittivity can be far off.", "The remaining notes are on the crystal's structure and ground state.", "In its magnetic order, a distortion strains the crystal by up to 0.6% and shifts atoms by up to 0.06 Å, which is averaged out in the structure that is given.", "Without a U, the gap in r²SCAN of a compound with moments on an open d shell can be several times too narrow."]}, "run_times": {"this_property": ["HSE06 single point (30 atoms, 36 k-points, spin-polarised): 55 s on 16 vCPUs (AMD EPYC).", "HSE06 DFPT permittivity and Born charges with their ground state (30 atoms, 36 k-points, further k-points of its own for the field's response, spin-polarised): 8.9 min on 32 vCPUs (Intel Xeon).", "Together these used 5.0 vCPU-hours."]}}